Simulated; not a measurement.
{"formula": "MgPdZn2Ga", "space_group": "Cmcm", "property": "Bader charges", "method": {"name": "r²SCAN, with Bader's analysis of the density", "program": "our DFT code", "known_error": "In our tests on over 100 crystals, our DFT code's and VASP's mean charges of an element differed by 0.01 e in the median, and by about 0.3 e at most, in perchlorates, where our DFT code's match a calculation with all the electrons."}, "notes": ["A Bader charge is not an oxidation state: in a salt it's usually smaller, and in an alloy it also counts how the atoms share the space.", "Our own script averages the atoms' charges, and gives any maximum of the density on a bond between two like atoms of a non-metal or metalloid to those atoms.", "Electrons between the atoms, as in an electride, count as an atom's unless the density has a maximum there."], "values": {"mean_charges_e": {"Mg": 1.58, "Pd": -1.27, "Zn": 0.0, "Ga": -0.3}, "mean_basin_volumes_Å3": {"Mg": 6.4, "Pd": 22.1, "Zn": 15.6, "Ga": 20.4}}, "structure": {"cell": {"a": 4.295, "b": 9.413, "c": 7.922}, "sites": [["Mg", "4c", 0, 0.4439, 0.25], ["Pd", "4c", 0, 0.1566, 0.25], ["Zn", "8f", 0, 0.2844, 0.5762], ["Ga", "4a", 0, 0, 0]], "relaxed_in": "r²SCAN", "starting_structure": "a calculated one from the Alexandria database"}, "ground_state": {"method": "r²SCAN", "program": "our DFT code", "energy_above_hull_meV_per_atom": 32, "magnetic_order": "none"}, "run_times": {"this_property": ["Our DFT code, r²SCAN single point with Bader charges (10 atoms, 640 k-points): 43 s on 4 vCPUs (AMD EPYC)."]}}